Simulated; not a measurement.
{"formula": "LiHgRhF6", "space_group": "P-31c", "property": "Bader charges", "method": {"name": "r²SCAN, with Bader's analysis of the density", "program": "our DFT code", "known_error": "In our tests on over 100 crystals, our DFT code's and VASP's mean charges of an element differed by 0.01 e in the median, and by about 0.3 e at most, in perchlorates, where our DFT code's match a calculation with all the electrons."}, "notes": ["A Bader charge is not an oxidation state: in a salt it's usually smaller, and in an alloy it also counts how the atoms share the space.", "Our own script averages the atoms' charges, and gives any maximum of the density on a bond between two like atoms of a non-metal or metalloid to those atoms.", "The values leave out spin–orbit coupling.", "The remaining notes are on the crystal's structure and ground state.", "In our tests on compounds of Rh, Ir, Pd, Pt or Au with oxygen or a halogen, the gap in r²SCAN was typically 30 to 50% narrower than HSE06's, which may itself be too wide."], "structure": {"cell": {"a": 5.173, "c": 9.952}, "sites": [["Li", "2c", "1/3", "2/3", 0.25], ["Hg", "2b", 0, 0, 0], ["Rh", "2d", "2/3", "1/3", 0.25], ["F", "12i", 0.0045, 0.3591, 0.64]], "relaxed_in": "r²SCAN", "starting_structure": "a calculated one from the Alexandria database"}, "values": {"mean_charges_e": {"Li": 0.92, "Hg": 1.39, "Rh": 1.68, "F": -0.67}, "mean_basin_volumes_Å3": {"Li": 2.9, "Hg": 18.3, "Rh": 11.9, "F": 13.7}}, "ground_state": {"method": "r²SCAN", "program": "our DFT code", "energy_above_hull_meV_per_atom": 0, "magnetic_order": "none"}, "run_times": {"this_property": ["Our DFT code, r²SCAN single point with Bader charges (18 atoms, 196 k-points): 21 s on 4 vCPUs (Intel Xeon)."]}}